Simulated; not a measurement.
{"formula": "MgGeP2", "space_group": "I-42d", "property": "point defect", "of": {"defect": "Li on Mg's site"}, "method": {"name": "DD-RSH-CAM supercell at one k-point, with the atoms held where r²SCAN left them after a search in PBEsol, and corrected for its size", "program": "VASP 6.6.1, with our DFT code for the band gap and the permittivities, and pydefect 0.10.1 for the correction", "known_error": "Four deep acceptors' levels were 0.4 to 1.2 eV deeper than measured."}, "notes": ["Charges from +3 to −1 were calculated, in a supercell of 48 atoms whose images lie 10.5 Å apart. There, at one mean-value k-point, away from Γ, VASP relaxed 16 defect structures with PBEsol, and then, with r²SCAN, the best at each charge that the defect held. A relaxation stops, often at its first step in the second functional, once it is predicted to gain under 4 meV more in the first or 8 meV in the second, and that gain is counted. One that runs out of steps may have up to 50 meV left. The size correction (after Kumagai and Oba) uses a static permittivity of 10.4 to 11.0 by axis.", "VASP then ran DD-RSH-CAM on four of the defect's structures and on the perfect cell, with the atoms held. Those are the states that were stable in r²SCAN or might become so, and the hybrid hasn't tested any other charge. The valence-band top is the perfect cell's highest level, moved by r²SCAN's step from its k-point to the true top, and the gap of 2.2 eV is DD-RSH-CAM's by our DFT code. DD-RSH-CAM's share of exact exchange falls from 100% at short range to 12% at long range, which is the inverse of the crystal's electronic permittivity, and is half way between at 0.4 Å.", "Only the nearest neighbours are listed, so longer bonds may be left out.", "The remaining notes are on the crystal's structure and ground state.", "The gap in r²SCAN is typically 20 to 30% too narrow, by our tests."], "values": {"host_band_gap_eV": 2.23, "stable_charges": [0, -1], "further_charges_may_be_stable": true, "transition_levels": [{"charges": "0/-1", "above_valence_band_eV": 0.17, "below_conduction_band_eV": 2.06}]}, "structure": {"cell": {"a": 5.765, "c": 10.616}, "sites": [["Mg", "4a", 0, 0, 0], ["Ge", "4b", 0, 0, 0.5], ["P", "8d", 0.2804, 0.25, 0.125]], "relaxed_in": "r²SCAN", "starting_structure": "a calculated one from the Materials Project"}, "ground_state": {"method": "r²SCAN", "program": "our DFT code", "energy_above_hull_meV_per_atom": 4, "magnetic_order": "none"}, "notes_on_the_results": {"notes": ["As the Fermi level rises through the gap, the defect's charge goes from 0 to −1. (0/−1) lies 0.17 eV above the valence-band top and 2.06 eV below the conduction-band bottom. No positive state was found to be stable in the gap (but no starting structure put a second hole into the first one's distortion).", "Counting from the valence-band top, the study from r²SCAN's energies, in HSE06's gap of 2.1 eV, has (0/−1) at 0.12 eV. That puts (0/−1) 1.99 eV below HSE06's conduction-band bottom. That study's energy at a charge of 0 isn't plain r²SCAN's, whose self-interaction tends to spread a carrier. The trapped hole's energy is taken from its orbital, as calculated in the same structure without that carrier.", "At a charge of −1, it has 4 P at 2.45 Å, where Mg had 4 P at 2.54 Å. At a charge of 0, with one unpaired electron and 55% of the atoms' spin on one P, it has 4 P at 2.39 to 2.64 Å, where Mg had 4 P at 2.54 Å.", "These further numbers aren't settled. Another state at a charge of 0 isn't counted, since a carrier has a wide orbital, which in so small a cell gains too much by exchange with itself. If it is counted, then by DD-RSH-CAM's own states, at +1, 0 and −1, (0/−1) lies 0.30 eV above the valence-band top. The energy of so spread a hole depends on the cell. At its one k-point, the perfect crystal's highest filled level lies 0.32 eV below the valence-band top, and the hole gains up to 0.22 eV by exchange with itself."]}, "run_times": {"this_property": ["Our DFT code, r²SCAN DFPT permittivity and Born charges with their ground state (8 atoms, 5×5×5 k-mesh, further k-points of its own for the field's response): 41 s on 4 vCPUs (Intel Xeon 6975P-C).", "Our DFT code, RPA@r²SCAN dielectric matrix at one q-point with its ground state (8 atoms, 4 k-points, 736 empty bands, 150 eV screening cutoff): 8 s on 16 vCPUs (AMD EPYC).", "Our DFT code, DD-RSH-CAM single point (8 atoms, 75 k-points): 21 s on 16 vCPUs (Intel Xeon).", "Our DFT code, DD-RSH-CAM's screened stand-in single point with band energies (8 atoms, 75 k-points, bands at 2 k-points): 45 s on 16 vCPUs (AMD EPYC).", "Our DFT code, r²SCAN single point (8 atoms, 75 k-points): 6 s on 4 vCPUs (AMD EPYC).", "Our DFT code, HSE06 single point with band energies (8 atoms, 75 k-points, bands at 2 k-points): 31 s on 16 vCPUs (AMD EPYC).", "Our DFT code, r²SCAN single point with band energies (8 atoms, 5×5×5 k-mesh, bands at 4 k-points): 6 s on 4 vCPUs (AMD EPYC).", "Our DFT code, r²SCAN DFPT Γ-point phonons, permittivity and Born charges with their ground state (8 atoms, 5×5×5 k-mesh, further k-points of its own for the field's response): 55 s on 4 vCPUs (AMD EPYC 9R45).", "pydefect, finite-size charge corrections, 22 runs: 2 to 3 s each on 4 vCPUs, summing to 46 s.", "Its runs, timed or not, include those on the perfect crystal, and the semilocal search for the defect's structures."]}}